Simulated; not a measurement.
{"formula": "Yb(SeO3)F", "space_group": "P2_1/c", "property": "magnetic ordering temperature, exchange couplings and magnons", "method": {"name": "r²SCAN fit to collinear orders' energies, with a classical Monte Carlo", "program": "The DFT code and UppASD 6.0.2", "known_error": "Our tests had too few crystals with such spins to give its error."}, "notes": ["These values belong to the calculated collinear order, which may well not be the real one, and another order would have others.", "The couplings are from the energies of collinear orders, with the relaxed crystal held. 15 runs were made, in cells of up to 48 atoms. The k-meshes have 30 to 60 points.", "The Curie–Weiss temperature is much rougher than an ordering temperature, and can have the wrong sign where couplings compete.", "With the same couplings, quantum spins S would have mean-field and Curie–Weiss temperatures (S + 1)/S times as large as these classical ones.", "The remaining notes are on the crystal's structure and ground state.", "r²SCAN binds trivalent Yb too weakly, by about 0.6 eV for each Yb atom beyond its usual error, and divalent YbCl₂ by 0.4, in our tests against measurement. It also puts Yb's filled 4f levels too high, which narrows the gap of a compound of divalent Yb or closes it.", "Beside the open 4f shell of trivalent Ce, Eu or Yb, the gap in r²SCAN usually opens at the 4f levels, and was 4 to 8 times too narrow in our tests on five oxides.", "r²SCAN can choose the wrong magnetic order, or give one to a crystal that really has none."], "caution": "The crystal's structure or ground state is in some doubt; see the notes after the results.", "structure": {"cell": {"a": 6.512, "b": 6.893, "c": 7.083, "beta": 98.63}, "sites": [["Yb", "4e", 0.1378, 0.1364, 0.3256], ["Se", "4e", 0.353, 0.6188, 0.2896], ["O", "4e", 0.1776, 0.6941, 0.7792], ["O", "4e", 0.1745, 0.0295, 0.6469], ["O", "4e", 0.4828, 0.1845, 0.3615], ["F", "4e", 0.1632, 0.1205, 0.0243]], "relaxed_in": "r²SCAN", "starting_structure": "a calculated one from the Materials Project"}, "values": {"curie_temperature_K": null}, "ground_state": {"method": "r²SCAN", "program": "dft", "energy_above_hull_meV_per_atom": 0, "magnetic_order": "ferromagnetic", "kind_of_order_is_decided_in_this_method": false}, "notes_on_the_results": {"notes": ["Because of the f moments of Yb, none of the figures below is given as a value.", "They are fitted to E = −Σ J e·e over pairs of unit vectors, so a positive J favours parallel spins. There are 7 couplings, out to 6.1 Å, which take in those of longer bonds. Of the couplings, 2 are too small to tell from none, and taken as none. The fit misses the energies by 0.01 meV per spin, where those energies span 0.41 meV per spin. The spins are Yb 1.0 μB, by the orders' net moments. Spin–orbit coupling is left out, and the functional describes the f moments of Yb badly, so what follows may be far from the truth.", "The chief couplings in meV, each with the first atom's number of such neighbours: Yb–Yb +0.03 (1 at 3.77 Å), +0.05 (2 at 3.87 Å), +0.12 (2 at 3.96 Å), +0.01 (1 at 5.33 Å), +0.03 (2 at 6.06 Å).", "All of one atom's couplings add up to: Yb +0.45 meV.", "In the model this order is stable against every small turn, so no spiral, canting or other order lies lower.", "In a classical Monte Carlo (UppASD) it orders at 1.2 K, against 1.7 K in mean field. The Curie–Weiss temperature is +1.7 K for these classical spins.", "Magnons, by UppASD's linear spin-wave theory without anisotropy: their band is 1.6 meV wide, and the stiffness D of ħω = Dq² is 2.5 meV Å², the geometric mean of three principal values that run from 1.7 to 3.9. That is an exchange stiffness A of 0.01 pJ/m.", "The remaining notes are on the crystal's structure and ground state.", "The magnetic order is undecided, since the lowest states are too close to rank with confidence.", "The gap depends on the order: in r²SCAN and on the same k-points, another state, with opposed spins and no net moment, has a gap that is 0.09 eV wider."]}, "run_times": {"this_property": ["r²SCAN single point, 15 runs (spin-polarised): from 17 s (24 atoms, 60 k-points) to 54 s (48 atoms, 36 k-points) on 16 vCPUs (AMD EPYC), summing to 8.5 min.", "UppASD, classical Heisenberg Monte Carlo temperature scan with the model's ground state and spin waves (4 spins and 16 couplings per cell, supercells of some thousands of spins): 25 s on 16 vCPUs (AMD EPYC).", "Together these used 2.4 vCPU-hours."]}}